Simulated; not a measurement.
{"subject": "A step of wet etching: the Si–O bond of Si(OH)₃–OSi(OH)₂F, attacked in water by HF₂⁻, with 3 further water molecules", "context": "The cluster is a free molecule that stands for one site of SiO₂, with no lattice to hold it. The etchant is met in buffered and dilute HF. Clusters and etchants are crossed systematically, so this needn't be a workable etch, and one step's rate isn't a film's etch rate.", "cluster_smiles": "O[Si](O)(F)[O:2][Si:1](O)(O)O", "etchant_smiles": "[F-:3].F", "numbered_atoms": "1 is the centre, 2 leaves it, and 3 or an atom like it attacks. Protons on N, O, S and halogens are free to move, so the names are of the starting forms.", "total_charge": -1, "method": {"search": "A learned potential (OrbMol-v2), with a correction for the solvent that we fitted to DFT, searched at random for the complexes, intermediates and saddles, with protons passing directly or by way of the other molecules. It kept only paths on which the named etchant breaks the named bond, though a water may bind the centre too, and which leave the cluster's other bonds whole. So an attack by another of the molecules, on another bond or on a capping group may be faster. Most of that search ran on a quicker network that we taught to copy the potential, which then refined the lowest. All structures are closed shells, so no path by way of radicals, or of the solid's own electrons and holes, was searched.", "structures_and_vibrations": "B3LYP-D4 in PySCF, in a C-PCM continuum of water with SMD's radii (but at least 2 Å for metals), then converged the lowest candidates, followed each saddle downhill to both its ends by relaxations in short steps, and gave the vibrations, by differences of its forces. Its basis is def2-SVP on H to F, and def2-TZVP on heavier atoms without the main groups' f functions, with diffuse functions on N, chalcogens and halogens. Every structure, vibration and energy here is from DFT or beyond. ", "energies": "Final energies are single points by PySCF, in the def2-TZVPD basis with density fitting, in SMD's continuum of water at 25 °C, with SMD18's radii for Br and I and at least 2 Å for each metal. Elements past Kr have def2's scalar-relativistic core potentials, and there is no other relativity, no spin–orbit coupling and no counterpoise correction. The second continuum is C-PCM, with 1.2 times the van der Waals radii (1.32 Å for H, and at least 2.4 Å for metals) and no surface tensions. The values in a vacuum are on the same structures. There most ions with two or more negative charges don't bind their last electrons, which only the basis holds in. CCSD(T) is a composite estimate of its basis limit in a vacuum, with ωB97M-V's solvation energy added: Hartree–Fock in quadruple zeta, MP2's correlation extrapolated from triple and quadruple zeta (both by PySCF), and Psi4's DLPNO-CCSD(T) less its local MP2 in triple zeta, with its normal cut-offs, but for a tight one on pairs and looser ones on triples. The bases are jun-cc-pV(n+d)Z for H, B to F and Al to Cl, cc-pwCVnZ for the d block, and aug-cc-pwCVnZ less its highest diffuse shell for the heavier p block, with core potentials from Cu on. The d block's outer cores and the heavier p block's d shells are correlated, and other cores are frozen. On 14 small reactions of ours, the local approximation was 0.014 eV (0.6% of their mean size) from canonical CCSD(T) on average, and at most 0.04 eV (3%), and bound every complex a little too weakly.", "charges_and_bond_orders": "Charges, Wiberg's bond orders (both in intrinsic atomic orbitals) and frontier levels are ωB97M-V's in SMD. Atoms are numbered by their lines in that point's own structure, and angles are in degrees.", "free_energies": "A free energy adds to each method's energy the zero-point and thermal terms of a rigid rotor and harmonic oscillator, with Grimme's free-rotor entropy for soft modes, at 1 mol/L. Each state is the lowest arrangement that was found for it, with no symmetry number or entropy of conformers, so values are for one bond. Changes of conformer and of hydrogen bonds, the moves of protons away from an intermediate's centre or within the reactants' and products' complexes, and a metal's uptake of water are all taken to be fast.", "barriers_and_rates": "The barrier is the largest rise in free energy along the path, from the separate reactants, their complex, or any intermediate that is reached before that rise's top. B3LYP-D4, with estimated thermal terms, judges which minima off the path are so reached. But where such a minimum seemed deep enough to raise the barrier, and its way in lay within about 30 kJ/mol of that top, ωB97M-V at 25 °C settles it for all methods. Every method's barrier is along the path that is lowest by ωB97M-V, which needn't be its own lowest. Rates are Eyring's, with no tunnelling or recrossing. The continuum is that of pure water at 25 °C at every temperature, which is a rough stand-in for a hot or concentrated bath, and its own entropy is counted in the energy. Bringing molecules together costs a gas's entropy here, so a barrier from the separate reactants probably grows too fast with temperature, by roughly 15 kJ/mol in 100 K, and these rates give no reliable activation energy."}, "known_errors": "These calculations missed their check against measurements, in every method. On 31 measured rates of molecules in water, ωB97M-V's barriers are 13 kJ/mol (17%) off on average, which is over a hundredfold in rate. It orders 49 of 53 clearly different pairs of molecules' rates rightly, but its differences are about as far off as the measured ones are large. Against 19 etch rates of Si, Ge and their compounds, each taken as one site's barrier, it's 27 kJ/mol (30%) off, and orders only 16 of 21 clear pairs rightly, so it doesn't predict selectivities. Its 22 activation energies are 30 kJ/mol (51%) too low on average. No molecule tested an oxidation, fluoride's attack on Si, or any bond of Si or Ge but Si–O, and nothing tested HfO₂, ZrO₂, a low-k film or any III–V compound but AlN. For Si–O bonds, ωB97M-V's barriers are 13 kJ/mol (19%) too high on average for four methylsiloxanes with H₃O⁺ and OH⁻, but 30 (30%) too low against six etch rates of silica. In our own tests, three new searches in place of the one, with an earlier and less thorough way of following them up, moved 102 barriers by 4 kJ/mol (6%) on average, 13 of them by over 10, and by at most 26. Converging and vibrating the structures again in a triple-zeta basis on every atom moved 21 smaller cases' barriers by 1.2 kJ/mol (1.4%) on average, and by at most 4. The forces leave out the grid's response. Adding it, on a finer grid, moved 34 structures' free energies by 0.3 kJ/mol on average (0.4% of a typical barrier), and by at most 3.", "separate_reactants": {"about": "The zero of every level is the cluster alone at 1 mol/L, and the etchant together with its waters at 1 mol/L, each in the continuum. The etchant's waters are arranged as in a further search, for forms with fewer hydrogen bonds, whose softer vibrations lower the free energy. ", "cluster": {"centre": "Si2", "centre's_charge": 1.98, "centre's_neighbours": [{"atoms": "Si2–O5", "group": "O(Si), which leaves", "length_ang": 1.629, "bond_order": 0.68, "charge": -1.03, "hydrogen_bonds_accepted": 0}, {"atoms": "Si2–O1", "group": "OH", "length_ang": 1.629, "bond_order": 0.76, "charge": -0.91, "hydrogen_bonds_accepted": 0, "angle_from_the_leaving_atom": 112}, {"atoms": "Si2–O3", "group": "OH", "length_ang": 1.634, "bond_order": 0.76, "charge": -0.91, "hydrogen_bonds_accepted": 0, "angle_from_the_leaving_atom": 104}, {"atoms": "Si2–O4", "group": "OH", "length_ang": 1.628, "bond_order": 0.76, "charge": -0.91, "hydrogen_bonds_accepted": 0, "angle_from_the_leaving_atom": 111}], "highest_filled_eV": -11.588, "lowest_empty_eV": 0.46, "imaginary_modes_counted_as_real_per_cm": ["20i"]}, "etchant_with_its_waters": {"molecules": "HF₂⁻ + 3 H₂O", "highest_filled_eV": -11.33, "imaginary_modes_counted_as_real_per_cm": ["52i"]}}, "mechanism": "associative: the centre takes a new group, and the bond breaks afterwards", "lowest_path_found": [{"point": "the reactants' complex", "molecules": "Si₂H₅O₆F + 2 F⁻ + H₃O⁺ + 2 H₂O", "free_energy_at_25_C_kJ_per_mol": {"PBE0-D3(BJ)": -7.0, "r²SCAN-D4": -15.8}, "energy_without_thermal_terms_by_ωB97M-V_kJ_per_mol": -89.3, "centre": "Si6", "centre's_charge": 1.95, "centre's_neighbours": [{"atoms": "Si6–O5", "group": "O(Si), which leaves", "length_ang": 1.64, "bond_order": 0.68, "charge": -1.03, "hydrogen_bonds_accepted": 0}, {"atoms": "Si6–O7", "group": "OH", "length_ang": 1.635, "bond_order": 0.75, "charge": -0.92, "hydrogen_bonds_accepted": 0, "angle_from_the_leaving_atom": 111}, {"atoms": "Si6–O8", "group": "OH", "length_ang": 1.626, "bond_order": 0.77, "charge": -0.95, "hydrogen_bonds_accepted": 0, "angle_from_the_leaving_atom": 110}, {"atoms": "Si6–O9", "group": "OH", "length_ang": 1.626, "bond_order": 0.78, "charge": -0.95, "hydrogen_bonds_accepted": 0, "angle_from_the_leaving_atom": 108}]}, {"point": "saddle 1", "what": "Between the two ends of its descents, Si6–F10 forms.", "unstable_mode_per_cm": "195i", "that_mode_mostly_changes": ["Si6–F10"], "free_energy_at_25_C_kJ_per_mol": {"ωB97M-V": 53.5, "PBE0-D3(BJ)": 48.5, "r²SCAN-D4": 39.1, "LC-ωPBE-D3(BJ)": 60.6}, "energy_without_thermal_terms_by_ωB97M-V_kJ_per_mol": -47.3, "centre": "Si6", "centre's_charge": 1.93, "centre's_neighbours": [{"atoms": "Si6–O5", "group": "O(Si), which leaves", "length_ang": 1.636, "bond_order": 0.68, "charge": -1.02, "hydrogen_bonds_accepted": 0}, {"atoms": "Si6–O7", "group": "OH", "length_ang": 1.642, "bond_order": 0.76, "charge": -0.91, "hydrogen_bonds_accepted": 0, "angle_from_the_leaving_atom": 116}, {"atoms": "Si6–O8", "group": "OH", "length_ang": 1.661, "bond_order": 0.7, "charge": -0.89, "hydrogen_bonds_accepted": 1, "angle_from_the_leaving_atom": 116}, {"atoms": "Si6–O9", "group": "OH", "length_ang": 1.677, "bond_order": 0.66, "charge": -0.9, "hydrogen_bonds_accepted": 1, "angle_from_the_leaving_atom": 99}, {"atoms": "Si6–F10", "group": "F", "length_ang": 2.268, "bond_order": 0.2, "charge": -0.71, "hydrogen_bonds_accepted": 1, "angle_from_the_leaving_atom": 84}]}, {"point": "intermediate 1", "what": "an adduct", "molecules": "Si₂H₅O₆F₂⁻ + HF + 3 H₂O", "free_energy_at_25_C_kJ_per_mol": {"ωB97M-V": 25.2, "PBE0-D3(BJ)": 19.5, "r²SCAN-D4": 9.7, "LC-ωPBE-D3(BJ)": 29.1}, "energy_without_thermal_terms_by_ωB97M-V_kJ_per_mol": -70.8, "centre": "Si6", "centre's_charge": 1.92, "centre's_neighbours": [{"atoms": "Si6–O5", "group": "O(Si), which leaves", "length_ang": 1.717, "bond_order": 0.55, "charge": -1.04, "hydrogen_bonds_accepted": 0}, {"atoms": "Si6–O7", "group": "OH", "length_ang": 1.678, "bond_order": 0.7, "charge": -0.93, "hydrogen_bonds_accepted": 0, "angle_from_the_leaving_atom": 91}, {"atoms": "Si6–O8", "group": "OH", "length_ang": 1.695, "bond_order": 0.65, "charge": -0.87, "hydrogen_bonds_accepted": 1, "angle_from_the_leaving_atom": 91}, {"atoms": "Si6–O9", "group": "OH", "length_ang": 1.694, "bond_order": 0.66, "charge": -0.88, "hydrogen_bonds_accepted": 1, "angle_from_the_leaving_atom": 92}, {"atoms": "Si6–F10", "group": "F", "length_ang": 1.765, "bond_order": 0.46, "charge": -0.67, "hydrogen_bonds_accepted": 0, "angle_from_the_leaving_atom": 179}]}, {"point": "saddle 2", "what": "Between the two ends of its descents, Si6–O5 breaks and H21 moves from F10 to O5.", "unstable_mode_per_cm": "156i", "that_mode_mostly_changes": ["O5–H21", "F10–H21"], "free_energy_at_25_C_kJ_per_mol": {"ωB97M-V": 31.1, "PBE0-D3(BJ)": 34.4, "r²SCAN-D4": 20.9, "LC-ωPBE-D3(BJ)": 41.1}, "energy_without_thermal_terms_by_ωB97M-V_kJ_per_mol": -57.2, "centre": "Si6", "centre's_charge": 1.92, "centre's_neighbours": [{"atoms": "Si6–O5", "group": "OH(Si), which leaves", "length_ang": 1.954, "bond_order": 0.36, "charge": -0.93, "hydrogen_bonds_accepted": 0}, {"atoms": "Si6–O7", "group": "OH", "length_ang": 1.654, "bond_order": 0.74, "charge": -0.93, "hydrogen_bonds_accepted": 0, "angle_from_the_leaving_atom": 90}, {"atoms": "Si6–O8", "group": "OH", "length_ang": 1.676, "bond_order": 0.67, "charge": -0.9, "hydrogen_bonds_accepted": 0, "angle_from_the_leaving_atom": 84}, {"atoms": "Si6–O9", "group": "OH", "length_ang": 1.654, "bond_order": 0.74, "charge": -0.94, "hydrogen_bonds_accepted": 0, "angle_from_the_leaving_atom": 90}, {"atoms": "Si6–F11", "group": "F", "length_ang": 1.692, "bond_order": 0.51, "charge": -0.65, "hydrogen_bonds_accepted": 0, "angle_from_the_leaving_atom": 177}], "other_changing_bonds": [{"atoms": "O5–H21", "length_ang": 1.195, "bond_order": 0.42}, {"atoms": "F10–H21", "length_ang": 1.152, "bond_order": 0.4}]}, {"point": "the products' complex", "molecules": "2 SiH₃O₃F + F⁻ + 3 H₂O", "free_energy_at_25_C_kJ_per_mol": {"ωB97M-V": 12.8, "PBE0-D3(BJ)": -0.6, "r²SCAN-D4": -7.2, "LC-ωPBE-D3(BJ)": 18.0}, "energy_without_thermal_terms_by_ωB97M-V_kJ_per_mol": -83.2, "centre": "Si6", "centre's_charge": 1.99, "centre's_neighbours": [{"atoms": "Si6–O5", "group": "OH(Si), which leaves", "length_ang": 3.525, "bond_order": 0, "charge": -0.94, "hydrogen_bonds_accepted": 1}, {"atoms": "Si6–O7", "group": "OH", "length_ang": 1.617, "bond_order": 0.79, "charge": -0.94, "hydrogen_bonds_accepted": 0}, {"atoms": "Si6–O8", "group": "OH", "length_ang": 1.629, "bond_order": 0.75, "charge": -0.92, "hydrogen_bonds_accepted": 1}, {"atoms": "Si6–O9", "group": "OH", "length_ang": 1.622, "bond_order": 0.78, "charge": -0.94, "hydrogen_bonds_accepted": 0}, {"atoms": "Si6–F11", "group": "F", "length_ang": 1.61, "bond_order": 0.61, "charge": -0.59, "hydrogen_bonds_accepted": 0}]}], "barrier": {"at_25_C_kJ_per_mol": {"ωB97M-V": 53.5, "PBE0-D3(BJ)": 55.5, "r²SCAN-D4": 54.9, "LC-ωPBE-D3(BJ)": 60.6}, "range_over_the_methods_kJ_per_mol": 15.5, "that_range_as_percent_of_ωB97M-V's_barrier": 29, "by_ωB97M-V_it_runs": "from the separate reactants to saddle 1", "its_parts_by_ωB97M-V_kJ_per_mol": {"energy_in_a_vacuum": -158.4, "the_continuum": 111.2, "zero_point_energy": 25.5, "thermal_enthalpy": -14.1, "minus_T_times_entropy": 89.3}, "the_same_rise_by_the_structures'_B3LYP-D4_kJ_per_mol": 45.2}, "rates": [{"celsius": 25, "barrier_by_ωB97M-V_kJ_per_mol": 53.5, "log10_of_the_rate_per_second_with_1_mol_per_L_of_etchant": {"ωB97M-V": 3.4, "PBE0-D3(BJ)": 3.1, "r²SCAN-D4": 3.2, "LC-ωPBE-D3(BJ)": 2.2, "ωB97M-V in C-PCM": 4.9}, "log10_of_the_dilute_rate_constant_from_the_separate_reactants_by_ωB97M-V_L_per_mol_s": 3.4}, {"celsius": 80, "barrier_by_ωB97M-V_kJ_per_mol": 68.8, "log10_of_the_rate_per_second_with_1_mol_per_L_of_etchant": {"ωB97M-V": 2.7, "PBE0-D3(BJ)": 3.4, "r²SCAN-D4": 4.7, "LC-ωPBE-D3(BJ)": 1.6, "ωB97M-V in C-PCM": 3.9}}], "another_path": {"mechanism": "associative: the centre takes a new group, and the bond breaks afterwards", "points": ["the reactants' complex", {"point": "saddle 3", "what": "Between the two ends of its descents, Si6–F11 forms and H16 moves from F10 to O8.", "unstable_mode_per_cm": "202i", "that_mode_mostly_changes": ["Si6–F11"], "free_energy_at_25_C_kJ_per_mol": {"ωB97M-V": 54.1, "PBE0-D3(BJ)": 50.2, "r²SCAN-D4": 41.4, "LC-ωPBE-D3(BJ)": 60.7}, "energy_without_thermal_terms_by_ωB97M-V_kJ_per_mol": -33.6, "centre": "Si6", "centre's_charge": 1.93, "centre's_neighbours": [{"atoms": "Si6–O5", "group": "O(Si), which leaves", "length_ang": 1.631, "bond_order": 0.69, "charge": -1.02, "hydrogen_bonds_accepted": 0}, {"atoms": "Si6–O7", "group": "OH", "length_ang": 1.64, "bond_order": 0.76, "charge": -0.91, "hydrogen_bonds_accepted": 0, "angle_from_the_leaving_atom": 116}, {"atoms": "Si6–O8", "group": "OH", "length_ang": 1.682, "bond_order": 0.63, "charge": -0.85, "hydrogen_bonds_accepted": 1, "angle_from_the_leaving_atom": 100}, {"atoms": "Si6–O9", "group": "OH", "length_ang": 1.654, "bond_order": 0.72, "charge": -0.89, "hydrogen_bonds_accepted": 1, "angle_from_the_leaving_atom": 116}, {"atoms": "Si6–F11", "group": "F", "length_ang": 2.298, "bond_order": 0.19, "charge": -0.71, "hydrogen_bonds_accepted": 1, "angle_from_the_leaving_atom": 85}], "other_changing_bonds": [{"atoms": "O8–H16", "length_ang": 1.364, "bond_order": 0.28}, {"atoms": "F10–H16", "length_ang": 1.032, "bond_order": 0.53}]}, {"point": "intermediate 2", "what": "an adduct", "molecules": "Si₂H₆O₆F₂ + F⁻ + 3 H₂O", "free_energy_at_25_C_kJ_per_mol": {"ωB97M-V": 21.0, "PBE0-D3(BJ)": 21.9, "r²SCAN-D4": 8.5, "LC-ωPBE-D3(BJ)": 28.5}, "energy_without_thermal_terms_by_ωB97M-V_kJ_per_mol": -80.2, "centre": "Si6", "centre's_charge": 1.93, "centre's_neighbours": [{"atoms": "Si6–O5", "group": "O(Si), which leaves", "length_ang": 1.664, "bond_order": 0.64, "charge": -1.03, "hydrogen_bonds_accepted": 0}, {"atoms": "Si6–O7", "group": "OH", "length_ang": 1.663, "bond_order": 0.72, "charge": -0.92, "hydrogen_bonds_accepted": 0, "angle_from_the_leaving_atom": 119}, {"atoms": "Si6–O8", "group": "OH", "length_ang": 1.659, "bond_order": 0.73, "charge": -0.92, "hydrogen_bonds_accepted": 0, "angle_from_the_leaving_atom": 116}, {"atoms": "Si6–O9", "group": "OH₂", "length_ang": 1.852, "bond_order": 0.42, "charge": -0.74, "hydrogen_bonds_accepted": 0, "angle_from_the_leaving_atom": 90}, {"atoms": "Si6–F10", "group": "F", "length_ang": 1.729, "bond_order": 0.49, "charge": -0.64, "hydrogen_bonds_accepted": 1, "angle_from_the_leaving_atom": 92}]}, {"point": "saddle 4", "what": "Between the two ends of its descents, H26 moves from O9 to O14.", "unstable_mode_per_cm": "543i", "that_mode_mostly_changes": ["O9–H26", "O14–H26"], "free_energy_at_25_C_kJ_per_mol": {"ωB97M-V": 36.0, "PBE0-D3(BJ)": 31.6, "r²SCAN-D4": 18.3, "LC-ωPBE-D3(BJ)": 39.3}, "energy_without_thermal_terms_by_ωB97M-V_kJ_per_mol": -54.9, "centre": "Si6", "centre's_charge": 1.93, "centre's_neighbours": [{"atoms": "Si6–O5", "group": "O(Si), which leaves", "length_ang": 1.659, "bond_order": 0.65, "charge": -1.03, "hydrogen_bonds_accepted": 0}, {"atoms": "Si6–O7", "group": "OH", "length_ang": 1.688, "bond_order": 0.66, "charge": -0.87, "hydrogen_bonds_accepted": 2, "angle_from_the_leaving_atom": 115}, {"atoms": "Si6–O8", "group": "OH", "length_ang": 1.67, "bond_order": 0.72, "charge": -0.92, "hydrogen_bonds_accepted": 0, "angle_from_the_leaving_atom": 122}, {"atoms": "Si6–O9", "group": "OH", "length_ang": 1.813, "bond_order": 0.47, "charge": -0.79, "hydrogen_bonds_accepted": 1, "angle_from_the_leaving_atom": 90}, {"atoms": "Si6–F10", "group": "F", "length_ang": 1.718, "bond_order": 0.5, "charge": -0.65, "hydrogen_bonds_accepted": 0, "angle_from_the_leaving_atom": 91}], "other_changing_bonds": [{"atoms": "O9–H26", "length_ang": 1.215, "bond_order": 0.41}, {"atoms": "O14–H26", "length_ang": 1.199, "bond_order": 0.43}]}, "intermediate 1", "saddle 2", "the products' complex"], "barrier_at_25_C_kJ_per_mol": {"ωB97M-V": 54.1, "PBE0-D3(BJ)": 57.1, "r²SCAN-D4": 57.2, "LC-ωPBE-D3(BJ)": 60.7, "ωB97M-V in C-PCM": 44.2}}, "net_reaction": {"about": "That bond's reaction with the neutral reagent, between separate molecules in the continuum with no explicit water, each at 1 mol/L but for water, which is pure. Against eight measured equilibria, ωB97M-V's net reactions are 28 kJ/mol (109%) too favourable for the four in which HF replaces a borate's OH, and 6 (47%) off on average for the rest. Against the NBS tables (Wagman et al., J. Phys. Chem. Ref. Data 11, Suppl. 2, 1982), ωB97M-V in SMD hydrates a lone HF 14 kJ/mol (43%) too weakly, and a water 4 kJ/mol (16%) too strongly, which by itself makes the side with HF too high.", "smiles": "F + O[Si](O)(O)O[Si](O)(O)F >> O[Si](O)(O)F + O[Si](O)(O)F", "free_energy_at_25_C_kJ_per_mol": {"ωB97M-V": -32.3, "PBE0-D3(BJ)": -30.6, "r²SCAN-D4": -34.7, "LC-ωPBE-D3(BJ)": -29.4, "CCSD(T)": -31.2}, "energy_without_thermal_terms_by_ωB97M-V_kJ_per_mol": -20.5}, "other_saddles_or_held_points": {"about": "These are the structures' own B3LYP-D4 energies, with no thermal terms, above the reactants' complex. None is on the paths above.", "list": [{"between": ["the products' complex", "an adduct"], "is_a_saddle": true, "energy_kJ_per_mol": 66.6, "changing_bonds_ang": ["O–Si 2.23"]}, {"between": ["intermediate 1", "an adduct"], "is_a_saddle": true, "energy_kJ_per_mol": 68.9, "changing_bonds_ang": ["O–H 1.18", "F–H 1.47", "O–H 1.25", "O–H 1.02"]}]}, "starts_in_the_search": 9467, "series": ["Si(OH)₃ bound to another Si through O, in which what changes is the group that leaves", "Si(OH)₃–OSi(OH)₂F with each etchant"], "structures_ang": {"the separate cluster": ["O -1.373 -2.008 1.056", "Si -1.193 -0.834 -0.059", "O -0.459 -1.336 -1.431", "O -2.723 -0.322 -0.278", "O -0.245 0.373 0.488", "Si 1.176 1.127 0.499", "O 1.483 1.993 -0.837", "O 2.341 0.025 0.709", "F 1.125 2.130 1.755", "H -0.593 -2.498 1.358", "H -0.848 -2.066 -1.935", "H -2.898 0.391 -0.910", "H 0.929 2.752 -1.075", "H 3.277 0.275 0.660"], "the reactants' complex": ["O -0.966 -0.641 1.833", "Si 0.453 0.146 1.877", "O 1.715 -0.845 1.689", "F 0.617 0.748 3.362", "O 0.447 1.386 0.844", "Si 1.016 2.178 -0.474", "O 1.496 3.692 -0.085", "O 2.365 1.449 -1.013", "O -0.183 2.283 -1.568", "F 2.241 -1.123 -0.806", "F -1.426 0.069 -1.963", "O 0.031 -1.849 -1.594", "O -2.840 0.197 0.233", "O -0.980 -3.050 0.486", "H -1.716 -0.264 1.268", "H 1.986 -1.041 0.744", "H 0.821 4.368 0.077", "H 2.383 0.451 -0.993", "H -0.691 1.442 -1.762", "H -0.584 -1.014 -1.759", "H 0.974 -1.530 -1.295", "H -0.360 -2.366 -0.812", "H -2.359 0.180 -0.638", "H -3.096 1.122 0.369", "H -0.374 -3.703 0.871", "H -0.972 -2.285 1.108"], "saddle 1": ["O -1.343 -0.178 2.469", "Si 0.175 -0.177 1.924", "O 0.570 -1.627 1.298", "F 1.117 0.091 3.203", "O 0.467 1.017 0.879", "Si 0.465 1.547 -0.669", "O 1.271 2.949 -0.955", "O 0.433 0.376 -1.847", "O -1.125 2.074 -0.751", "F 2.619 0.834 -0.679", "F -3.188 -1.682 -0.841", "O -0.816 -1.980 -1.112", "O -3.048 0.663 0.635", "O 2.927 -1.543 0.169", "H -2.053 0.133 1.828", "H 1.497 -1.685 0.897", "H 2.229 2.790 -0.979", "H 1.332 0.043 -2.008", "H -1.424 2.437 -1.597", "H -2.172 -1.815 -0.954", "H -0.438 -1.155 -1.503", "H -0.384 -2.034 -0.228", "H -2.433 1.212 0.090", "H -3.214 -0.134 0.092", "H 3.659 -1.565 0.803", "H 2.879 -0.591 -0.163"], "intermediate 1": ["O -2.529 -1.118 -1.081", "Si -1.441 0.075 -1.246", "O -1.761 1.238 -0.138", "F -1.772 0.730 -2.691", "O 0.057 -0.440 -1.237", "Si 1.754 -0.294 -1.021", "O 2.028 -1.479 -2.177", "O 1.605 -0.707 0.615", "O 1.730 1.341 -1.463", "F 3.496 -0.156 -0.773", "F -1.736 -3.037 0.511", "O -1.973 0.345 2.464", "O -0.404 -1.739 1.945", "O 0.154 3.083 -0.103", "H -2.276 -1.888 -0.506", "H -1.098 1.985 -0.072", "H 2.970 -1.664 -2.305", "H 2.450 -0.743 1.086", "H 2.618 1.727 -1.490", "H -1.070 -2.419 1.220", "H -1.574 1.009 3.048", "H -1.953 0.748 1.563", "H 0.367 -1.356 1.422", "H -0.969 -0.956 2.215", "H 0.520 3.208 0.786", "H 0.808 2.506 -0.575"], "saddle 2": ["O -0.294 -1.419 -2.219", "Si -1.157 -1.059 -0.902", "O -1.926 -2.371 -0.318", "F -2.371 -0.091 -1.348", "O -0.331 -0.206 0.219", "Si 0.991 -0.922 1.467", "O 2.119 0.133 0.874", "O 0.701 -2.363 0.661", "O 0.021 -0.478 2.731", "F -0.821 2.081 0.407", "F 2.121 -1.629 2.510", "O -2.312 1.061 2.464", "O 1.281 0.502 -3.152", "O 1.476 2.153 -0.990", "H 0.303 -0.709 -2.598", "H -1.335 -2.950 0.194", "H 1.860 0.777 0.185", "H 1.215 -3.116 0.985", "H -0.823 -0.013 2.550", "H -3.059 0.584 2.071", "H -0.582 0.958 0.317", "H -1.944 1.595 1.729", "H 1.353 1.168 -2.425", "H 0.864 0.974 -3.889", "H 2.020 2.955 -0.976", "H 0.629 2.386 -0.548"], "the products' complex": ["O -2.050 -0.240 -1.716", "Si -2.483 -0.453 -0.168", "O -2.063 -1.889 0.474", "F -4.093 -0.513 -0.228", "O -2.009 0.747 0.807", "Si 1.006 -0.486 2.155", "O 2.046 0.506 1.414", "O 0.546 -1.736 1.218", "O -0.307 0.217 2.797", "F -1.177 2.864 -0.009", "F 1.827 -1.057 3.417", "O 1.665 -2.162 -1.103", "O 0.565 0.050 -2.249", "O 1.145 2.048 -0.551", "H -1.087 -0.135 -1.945", "H -1.129 -1.955 0.792", "H 1.724 1.109 0.683", "H 1.041 -1.926 0.360", "H -1.022 0.450 2.145", "H 1.340 -1.367 -1.598", "H -1.683 1.679 0.432", "H 2.631 -2.087 -1.104", "H 0.843 0.836 -1.704", "H 0.773 0.272 -3.169", "H 1.716 2.785 -0.813", "H 0.235 2.442 -0.337"], "saddle 3": ["O 0.173 2.902 -1.448", "Si 0.017 1.553 -2.340", "O 1.375 1.309 -3.167", "F -1.181 1.799 -3.397", "O -0.446 0.276 -1.469", "Si -0.470 -0.541 -0.057", "O -1.318 -1.945 -0.055", "O -1.516 0.437 0.824", "O 0.893 -0.419 0.871", "F -1.790 2.782 0.419", "F 0.984 -1.972 -1.114", "O -1.958 -0.200 3.353", "O 2.342 -1.111 -3.068", "O 0.728 -0.570 3.639", "H -0.520 3.055 -0.768", "H -1.690 1.774 0.615", "H -0.805 -2.646 -0.491", "H -1.730 0.181 1.770", "H 1.589 -0.994 0.507", "H 1.790 0.387 -3.160", "H -1.020 -0.411 3.595", "H -2.444 -1.033 3.452", "H 1.830 -1.487 -2.281", "H 3.274 -1.129 -2.805", "H 0.870 -0.544 2.664", "H 1.021 -1.452 3.913"], "intermediate 2": ["O -1.060 -1.491 -1.783", "Si 0.051 -0.358 -2.099", "O 1.400 -0.997 -2.761", "F -0.650 0.590 -3.193", "O 0.409 0.546 -0.822", "Si 1.601 0.844 0.300", "O 2.185 -0.414 1.218", "O 1.987 2.436 0.563", "O 0.305 1.034 1.609", "F 2.850 0.644 -0.880", "F -0.970 -1.019 2.069", "O -2.816 -0.184 0.347", "O -0.454 -2.898 0.360", "O -1.812 2.352 0.697", "H -0.845 -2.102 -1.011", "H 2.230 -0.589 -2.455", "H 2.959 -0.852 0.836", "H 2.683 2.773 -0.019", "H -0.435 1.651 1.331", "H -0.186 0.148 1.841", "H -2.189 -0.544 1.026", "H -2.492 -0.564 -0.488", "H 0.491 -3.109 0.389", "H -0.595 -2.206 1.068", "H -2.362 2.813 1.348", "H -2.284 1.500 0.510"], "saddle 4": ["O 2.473 1.135 -1.978", "Si 2.567 0.551 -0.454", "O 2.876 -1.027 -0.370", "F 3.849 1.259 0.233", "O 1.270 1.020 0.355", "Si -0.269 1.641 0.383", "O -1.400 0.705 1.216", "O -0.679 3.040 -0.431", "O -0.668 0.745 -1.141", "F 0.072 2.528 1.815", "F 1.024 -2.681 -0.105", "O -2.963 -1.439 0.474", "O 0.030 -1.741 2.202", "O -0.929 -1.651 -1.272", "H 3.138 0.857 -2.627", "H 2.124 -1.706 -0.276", "H -1.537 0.997 2.130", "H -0.622 3.836 0.117", "H -1.399 1.127 -1.649", "H -2.512 -0.610 0.765", "H -3.786 -1.149 0.052", "H -1.719 -1.775 -0.680", "H -0.457 -0.960 1.884", "H 0.417 -2.129 1.381", "H -0.138 -2.107 -0.814", "H -0.763 -0.465 -1.210"]}, "run_times": ["search by a learned potential (OrbMol-v2) plus a model of solvation (26 atoms): 778 s on 32 vCPUs (Intel Xeon).", "convergence of saddles, with the descents to their ends, by B3LYP-D4 in C-PCM water, in PySCF, 6 runs (26 atoms): 603 to 1,100 s each on 8 vCPUs (AMD EPYC, Intel Xeon).", "relaxation of the lowest candidates by B3LYP-D4 in C-PCM water, in PySCF, 7 runs (14 to 26 atoms): 126 to 577 s each on 8 vCPUs (AMD EPYC).", "vibrations by B3LYP-D4 in C-PCM water, in PySCF, 8 runs (26 atoms): 530 to 1,147 s each on 32 vCPUs (AMD EPYC, Intel Xeon).", "def2-TZVPD single points in PySCF, in four functionals in SMD water, and in ωB97M-V also in C-PCM and a vacuum, 10 runs (26 atoms): 667 to 779 s each on 8 vCPUs (AMD EPYC, Intel Xeon).", "search by a learned potential (OrbMol-v2) plus a model of solvation, 2 runs (12 to 14 atoms): 110 to 333 s each on 16 vCPUs (AMD EPYC, Intel Xeon).", "vibrations by B3LYP-D4 in C-PCM water, in PySCF (14 atoms): 184 s on 16 vCPUs (AMD EPYC).", "relaxation of the lowest candidates by B3LYP-D4 in C-PCM water, in PySCF, 3 runs (2 to 12 atoms): 12 to 105 s each on 4 vCPUs (AMD EPYC).", "vibrations by B3LYP-D4 in C-PCM water, in PySCF, 3 runs (2 to 12 atoms): 7 to 189 s each on 4 vCPUs (AMD EPYC).", "search by a learned potential (OrbMol-v2) plus a model of solvation, 2 runs (2 to 8 atoms): 11 to 142 s each on 4 vCPUs (AMD EPYC).", "def2-TZVPD single points in PySCF, in four functionals in SMD water, and in ωB97M-V also in C-PCM and a vacuum, 4 runs (2 to 14 atoms): 11 to 247 s each on 4 vCPUs (AMD EPYC, Intel Xeon)."]}